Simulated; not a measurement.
{"formula": "InGa3As4", "space_group": "P-43m", "property": "point defect", "of": {"defect": "As on In's site"}, "method": {"name": "DD-RSH-CAM supercell at one k-point, with the atoms held where r²SCAN+rVV10 left them after a search in PBEsol, and corrected for its size", "program": "VASP 6.6.1, with our DFT code for the band gap and the permittivities, and pydefect 0.10.1 for the correction", "known_error": "This sort of defect wasn't checked systematically, but donors' levels deeper than 0.1 eV were 0.4 eV from measured ones on average, and anion vacancies' 0.2 eV."}, "notes": ["Charges from +2 to −2 were calculated, in a supercell of 48 atoms whose images lie 10.0 Å apart. There, at one mean-value k-point, away from Γ, VASP relaxed 14 defect structures with PBEsol, and then, with r²SCAN+rVV10, the best at each charge that the defect held. A relaxation stops, often at its first step in the second functional, once it is predicted to gain under 4 meV more in the first or 8 meV in the second, and that gain is counted. One that runs out of steps may have up to 50 meV left. The size correction (after Kumagai and Oba) uses a static permittivity of 14.3.", "Only the nearest neighbours are listed, so longer bonds may be left out."], "caution": "The crystal's structure or ground state is in some doubt; see the notes after the results.", "structure": {"cell": {"a": 5.757}, "sites": [["In", "1a", 0, 0, 0], ["Ga", "3c", 0, 0.5, 0.5], ["As", "4e", 0.2596, 0.2596, 0.2596]], "relaxed_in": "r²SCAN+rVV10", "starting_structure": "an ordered model of a disordered alloy, made by putting other elements into a structure from the Materials Project or the Crystallography Open Database and relaxing it with the learned potential PET-OMat"}, "values": {"host_band_gap_eV": 1.14, "stable_charges": [2, 1, 0], "transition_levels": [{"charges": "+2/+1", "above_valence_band_eV": 0.67, "below_conduction_band_eV": 0.47}, {"charges": "+1/0", "above_valence_band_eV": 1.03, "below_conduction_band_eV": 0.11}]}, "ground_state": {"method": "r²SCAN+rVV10", "program": "our DFT code", "energy_above_hull_meV_per_atom": 20, "magnetic_order": "none"}, "notes_on_the_results": {"notes": ["VASP then ran DD-RSH-CAM on three of the defect's structures and on the perfect cell, with the atoms held. Those are the states that were stable in r²SCAN or might become so, and the hybrid hasn't tested any other charge. The valence-band top is the perfect cell's highest level, moved by r²SCAN's step from its k-point to the true top, and the gap of 1.1 eV is DD-RSH-CAM's by our DFT code. DD-RSH-CAM's share of exact exchange falls from 100% at short range to 8% at long range, which is the inverse of the crystal's electronic permittivity, and is half way between at 0.4 Å.", "As the Fermi level rises through the gap, the defect's charge goes from +2 to +1, then 0. (+2/+1) lies 0.67 eV above the valence-band top and 0.47 eV below the conduction-band bottom. (+1/0) lies 1.03 eV above the valence-band top and 0.11 eV below the conduction-band bottom. No negative state was found to be stable in the gap.", "Counting from the valence-band top, the study from r²SCAN+rVV10's energies, in HSE06's gap of 1.0 eV, has (+2/+1) at 0.46 eV; (+1/0) at 0.86 eV. That puts (+2/+1) 0.53 eV and (+1/0) 0.14 eV below HSE06's conduction-band bottom.", "At a charge of +2, it has 4 As at 2.47 Å, where In had 4 As at 2.59 Å. At a charge of +1, with one unpaired electron and 78% of the atoms' spin on five As, it has 4 As at 2.53 Å, where In had 4 As at 2.59 Å. At a charge of 0, it has 4 As at 2.61 Å, where In had 4 As at 2.59 Å.", "The remaining notes are on the crystal's structure and ground state.", "At its size, the gap in r²SCAN+rVV10 is typically 20 to 40% too narrow, by our tests, and can be under half the real one."]}, "run_times": {"this_property": ["Our DFT code, r²SCAN DFPT permittivity and Born charges with their ground state (8 atoms, 256 k-points, 256-point k-mesh for the density and further k-points of its own for the field's response): 20 s on 16 vCPUs (AMD EPYC).", "Our DFT code, RPA@r²SCAN dielectric matrix at one q-point with its ground state (8 atoms, 4 k-points, 796 empty bands, 150 eV screening cutoff): 10 s on 16 vCPUs (AMD EPYC).", "Our DFT code, DD-RSH-CAM single point (8 atoms, 5×5×5 k-mesh): 31 s on 16 vCPUs (AMD EPYC).", "Our DFT code, DD-RSH-CAM's screened stand-in single point with band energies (8 atoms, 5×5×5 k-mesh, bands at 1 k-point): 34 s on 16 vCPUs (AMD EPYC).", "Our DFT code, r²SCAN single point, 2 runs (8 atoms): 5 s (54 k-points) and 7 s (256 k-points) on 4 vCPUs (AMD EPYC).", "Our DFT code, r²SCAN single point with band energies, 3 runs (8 atoms): from 5 s (128 k-points, bands at 2 k-points) to 11 s (128 k-points, bands at 48 k-points) on 4 vCPUs (AMD EPYC), summing to 21 s.", "Our DFT code, HSE06 single point with band energies (8 atoms, 5×5×5 k-mesh, bands at 1 k-point): 36 s on 16 vCPUs (AMD EPYC).", "Our DFT code, r²SCAN DFPT Γ-point phonons, permittivity and Born charges with their ground state (8 atoms, 256 k-points, 256-point k-mesh for the density and further k-points of its own for the field's response): 33 s on 16 vCPUs (AMD EPYC).", "pydefect, finite-size charge corrections, 16 runs: 2 to 3 s each on 4 vCPUs, summing to 34 s.", "Its runs, timed or not, include those on the perfect crystal, and the semilocal search for the defect's structures."]}}